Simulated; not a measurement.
{"subject": "A step of wet etching: the Si–N bond of Si(NH₂)₃–NHSiH₃, attacked in water by H₂F₃⁻, with 3 further water molecules", "context": "The cluster is a free molecule that stands for one site of silicon nitride, with no lattice to hold it. The etchant is met in concentrated HF. Clusters and etchants are crossed systematically, so this needn't be a workable etch, and one step's rate isn't a film's etch rate.", "cluster_smiles": "N[Si:1](N)(N)[NH:2][SiH3]", "etchant_smiles": "[F-:3].F.F", "numbered_atoms": "1 is the centre, 2 leaves it, and 3 or an atom like it attacks. Protons on N, O, S and halogens are free to move, so the names are of the starting forms.", "total_charge": -1, "method": {"search": "A learned potential (OrbMol-v2), with a correction for the solvent that we fitted to DFT, searched at random for the complexes, intermediates and saddles, with protons passing directly or by way of the other molecules. It kept only paths on which the named etchant breaks the named bond, though a water may bind the centre too, and which leave the cluster's other bonds whole. So an attack by another of the molecules, on another bond or on a capping group may be faster. Most of that search ran on a quicker network that we taught to copy the potential, which then refined the lowest. All structures are closed shells, so no path by way of radicals, or of the solid's own electrons and holes, was searched.", "structures_and_vibrations": "B3LYP-D4 in PySCF, in a C-PCM continuum of water with SMD's radii (but at least 2 Å for metals), then converged the lowest candidates, followed each saddle downhill to both its ends by relaxations in short steps, and gave the vibrations, by differences of its forces. Its basis is def2-SVP on H to F, and def2-TZVP on heavier atoms without the main groups' f functions, with diffuse functions on N, chalcogens and halogens. Every structure, vibration and energy here is from DFT or beyond. ", "energies": "Final energies are single points by PySCF, in the def2-TZVPD basis with density fitting, in SMD's continuum of water at 25 °C, with SMD18's radii for Br and I and at least 2 Å for each metal. Elements past Kr have def2's scalar-relativistic core potentials, and there is no other relativity, no spin–orbit coupling and no counterpoise correction. The second continuum is C-PCM, with 1.2 times the van der Waals radii (1.32 Å for H, and at least 2.4 Å for metals) and no surface tensions. The values in a vacuum are on the same structures. There most ions with two or more negative charges don't bind their last electrons, which only the basis holds in. CCSD(T) is a composite estimate of its basis limit in a vacuum, with ωB97M-V's solvation energy added: Hartree–Fock in quadruple zeta, MP2's correlation extrapolated from triple and quadruple zeta (both by PySCF), and Psi4's DLPNO-CCSD(T) less its local MP2 in triple zeta, with its normal cut-offs, but for a tight one on pairs and looser ones on triples. The bases are jun-cc-pV(n+d)Z for H, B to F and Al to Cl, cc-pwCVnZ for the d block, and aug-cc-pwCVnZ less its highest diffuse shell for the heavier p block, with core potentials from Cu on. The d block's outer cores and the heavier p block's d shells are correlated, and other cores are frozen. On 14 small reactions of ours, the local approximation was 0.014 eV (0.6% of their mean size) from canonical CCSD(T) on average, and at most 0.04 eV (3%), and bound every complex a little too weakly.", "charges_and_bond_orders": "Charges, Wiberg's bond orders (both in intrinsic atomic orbitals) and frontier levels are ωB97M-V's in SMD. Atoms are numbered by their lines in that point's own structure, and angles are in degrees.", "free_energies": "A free energy adds to each method's energy the zero-point and thermal terms of a rigid rotor and harmonic oscillator, with Grimme's free-rotor entropy for soft modes, at 1 mol/L. Each state is the lowest arrangement that was found for it, with no symmetry number or entropy of conformers, so values are for one bond. Changes of conformer and of hydrogen bonds, the moves of protons away from an intermediate's centre or within the reactants' and products' complexes, and a metal's uptake of water are all taken to be fast.", "barriers_and_rates": "The barrier is the largest rise in free energy along the path, from the separate reactants, their complex, or any intermediate that is reached before that rise's top. B3LYP-D4, with estimated thermal terms, judges which minima off the path are so reached. But where such a minimum seemed deep enough to raise the barrier, and its way in lay within about 30 kJ/mol of that top, ωB97M-V at 25 °C settles it for all methods. Every method's barrier is along the path that is lowest by ωB97M-V, which needn't be its own lowest. Rates are Eyring's, with no tunnelling or recrossing. The continuum is that of pure water at 25 °C at every temperature, which is a rough stand-in for a hot or concentrated bath, and its own entropy is counted in the energy. Bringing molecules together costs a gas's entropy here, so a barrier from the separate reactants probably grows too fast with temperature, by roughly 15 kJ/mol in 100 K, and these rates give no reliable activation energy."}, "known_errors": "These calculations missed their check against measurements, in every method. On 31 measured rates of molecules in water, ωB97M-V's barriers are 13 kJ/mol (17%) off on average, which is over a hundredfold in rate. It orders 49 of 53 clearly different pairs of molecules' rates rightly, but its differences are about as far off as the measured ones are large. Against 19 etch rates of Si, Ge and their compounds, each taken as one site's barrier, it's 27 kJ/mol (30%) off, and orders only 16 of 21 clear pairs rightly, so it doesn't predict selectivities. Its 22 activation energies are 30 kJ/mol (51%) too low on average. No molecule tested an oxidation, fluoride's attack on Si, or any bond of Si or Ge but Si–O, and nothing tested HfO₂, ZrO₂, a low-k film or any III–V compound but AlN. For Si–N bonds, ωB97M-V's barriers are 38 kJ/mol (40%) too low on average against six etch rates of silicon nitride, and they wrongly make it faster than silica in dilute HF. In our own tests, three new searches in place of the one, with an earlier and less thorough way of following them up, moved 102 barriers by 4 kJ/mol (6%) on average, 13 of them by over 10, and by at most 26. Converging and vibrating the structures again in a triple-zeta basis on every atom moved 21 smaller cases' barriers by 1.2 kJ/mol (1.4%) on average, and by at most 4. The forces leave out the grid's response. Adding it, on a finer grid, moved 34 structures' free energies by 0.3 kJ/mol on average (0.4% of a typical barrier), and by at most 3.", "separate_reactants": {"about": "The zero of every level is the cluster alone at 1 mol/L, and the etchant together with its waters at 1 mol/L, each in the continuum.", "cluster": {"centre": "Si2", "centre's_charge": 1.74, "centre's_neighbours": [{"atoms": "Si2–N5", "group": "NH(Si), which leaves", "length_ang": 1.733, "bond_order": 0.74, "charge": -1.2, "hydrogen_bonds_accepted": 0}, {"atoms": "Si2–N1", "group": "NH₂", "length_ang": 1.723, "bond_order": 0.79, "charge": -1.05, "hydrogen_bonds_accepted": 0, "angle_from_the_leaving_atom": 103}, {"atoms": "Si2–N3", "group": "NH₂", "length_ang": 1.719, "bond_order": 0.81, "charge": -1.06, "hydrogen_bonds_accepted": 0, "angle_from_the_leaving_atom": 121}, {"atoms": "Si2–N4", "group": "NH₂", "length_ang": 1.72, "bond_order": 0.81, "charge": -1.05, "hydrogen_bonds_accepted": 0, "angle_from_the_leaving_atom": 104}], "highest_filled_eV": -9.282, "lowest_empty_eV": 0.824}, "etchant_with_its_waters": {"molecules": "HF₂⁻ + HF + 3 H₂O", "highest_filled_eV": -11.493}}, "mechanism": "associative: the centre takes a new group, and the bond breaks afterwards", "lowest_path_found": [{"point": "the reactants' complex", "molecules": "Si₂H₁₁N₄⁺ + HF₂⁻ + F⁻ + 3 H₂O", "free_energy_at_25_C_kJ_per_mol": {"ωB97M-V": -5.7, "PBE0-D3(BJ)": -6.6, "r²SCAN-D4": -12.4, "LC-ωPBE-D3(BJ)": -4.8, "ωB97M-V in C-PCM": 12.2}, "energy_without_thermal_terms_by_ωB97M-V_kJ_per_mol": -72.2, "centre": "Si2", "centre's_charge": 1.77, "centre's_neighbours": [{"atoms": "Si2–N5", "group": "NH(Si), which leaves", "length_ang": 1.706, "bond_order": 0.8, "charge": -1.21, "hydrogen_bonds_accepted": 0}, {"atoms": "Si2–N1", "group": "NH₃", "length_ang": 1.835, "bond_order": 0.56, "charge": -0.81, "hydrogen_bonds_accepted": 0, "angle_from_the_leaving_atom": 104}, {"atoms": "Si2–N3", "group": "NH₂", "length_ang": 1.693, "bond_order": 0.87, "charge": -1.04, "hydrogen_bonds_accepted": 0, "angle_from_the_leaving_atom": 107}, {"atoms": "Si2–N4", "group": "NH₂", "length_ang": 1.694, "bond_order": 0.87, "charge": -1.05, "hydrogen_bonds_accepted": 0, "angle_from_the_leaving_atom": 121}]}, {"point": "saddle 1", "what": "Between the two ends of its descents, Si2–F7 forms.", "unstable_mode_per_cm": "124i", "that_mode_mostly_changes": ["Si2–F7"], "free_energy_at_25_C_kJ_per_mol": {"ωB97M-V": 13.7, "PBE0-D3(BJ)": 21.6, "r²SCAN-D4": 12.1, "LC-ωPBE-D3(BJ)": 17.9, "ωB97M-V in C-PCM": 33.7}, "energy_without_thermal_terms_by_ωB97M-V_kJ_per_mol": -61.8, "centre": "Si2", "centre's_charge": 1.75, "centre's_neighbours": [{"atoms": "Si2–N5", "group": "NH(Si), which leaves", "length_ang": 1.709, "bond_order": 0.82, "charge": -1.17, "hydrogen_bonds_accepted": 0}, {"atoms": "Si2–N1", "group": "NH₃", "length_ang": 1.858, "bond_order": 0.53, "charge": -0.79, "hydrogen_bonds_accepted": 0, "angle_from_the_leaving_atom": 109}, {"atoms": "Si2–N3", "group": "NH₂", "length_ang": 1.73, "bond_order": 0.8, "charge": -1.06, "hydrogen_bonds_accepted": 0, "angle_from_the_leaving_atom": 103}, {"atoms": "Si2–N4", "group": "NH₂", "length_ang": 1.722, "bond_order": 0.81, "charge": -1.0, "hydrogen_bonds_accepted": 1, "angle_from_the_leaving_atom": 128}, {"atoms": "Si2–F7", "group": "F", "length_ang": 2.308, "bond_order": 0.16, "charge": -0.66, "hydrogen_bonds_accepted": 2, "angle_from_the_leaving_atom": 78}]}, {"point": "intermediate 1", "what": "an adduct", "molecules": "Si₂H₁₁N₄F + HF₂⁻ + 3 H₂O", "free_energy_at_25_C_kJ_per_mol": {"ωB97M-V": -45.8, "PBE0-D3(BJ)": -41.2, "r²SCAN-D4": -50.9, "LC-ωPBE-D3(BJ)": -43.3, "ωB97M-V in C-PCM": -29.5}, "energy_without_thermal_terms_by_ωB97M-V_kJ_per_mol": -122.7, "centre": "Si2", "centre's_charge": 1.76, "centre's_neighbours": [{"atoms": "Si2–N5", "group": "NH(Si), which leaves", "length_ang": 1.737, "bond_order": 0.75, "charge": -1.19, "hydrogen_bonds_accepted": 0}, {"atoms": "Si2–N1", "group": "NH₂", "length_ang": 1.759, "bond_order": 0.72, "charge": -1.0, "hydrogen_bonds_accepted": 1, "angle_from_the_leaving_atom": 118}, {"atoms": "Si2–N3", "group": "NH₃", "length_ang": 1.997, "bond_order": 0.42, "charge": -0.77, "hydrogen_bonds_accepted": 0, "angle_from_the_leaving_atom": 90}, {"atoms": "Si2–N4", "group": "NH₂", "length_ang": 1.755, "bond_order": 0.74, "charge": -1.0, "hydrogen_bonds_accepted": 1, "angle_from_the_leaving_atom": 122}, {"atoms": "Si2–F8", "group": "F", "length_ang": 1.73, "bond_order": 0.46, "charge": -0.65, "hydrogen_bonds_accepted": 0, "angle_from_the_leaving_atom": 91}]}, {"point": "saddle 2", "what": "Between the two ends of its descents, H23 moves from O12 to N5 and H30 moves from F9 to O12.", "unstable_mode_per_cm": "844i", "that_mode_mostly_changes": ["N5–H23", "O12–H23"], "free_energy_at_25_C_kJ_per_mol": {"ωB97M-V": -6.7, "PBE0-D3(BJ)": -5.5, "r²SCAN-D4": -24.2, "LC-ωPBE-D3(BJ)": -6.3, "ωB97M-V in C-PCM": 11.9}, "energy_without_thermal_terms_by_ωB97M-V_kJ_per_mol": -88.7, "centre": "Si2", "centre's_charge": 1.76, "centre's_neighbours": [{"atoms": "Si2–N5", "group": "NH(Si), which leaves", "length_ang": 1.811, "bond_order": 0.6, "charge": -1.1, "hydrogen_bonds_accepted": 1}, {"atoms": "Si2–N1", "group": "NH₂", "length_ang": 1.722, "bond_order": 0.81, "charge": -1.05, "hydrogen_bonds_accepted": 0, "angle_from_the_leaving_atom": 117}, {"atoms": "Si2–N3", "group": "NH₂", "length_ang": 1.723, "bond_order": 0.81, "charge": -1.05, "hydrogen_bonds_accepted": 0, "angle_from_the_leaving_atom": 116}, {"atoms": "Si2–N4", "group": "NH₃", "length_ang": 1.983, "bond_order": 0.43, "charge": -0.78, "hydrogen_bonds_accepted": 0, "angle_from_the_leaving_atom": 88}, {"atoms": "Si2–F7", "group": "F", "length_ang": 1.729, "bond_order": 0.46, "charge": -0.64, "hydrogen_bonds_accepted": 0, "angle_from_the_leaving_atom": 91}], "other_changing_bonds": [{"atoms": "N5–H23", "length_ang": 1.37, "bond_order": 0.36}, {"atoms": "F9–H30", "length_ang": 1.379, "bond_order": 0.23}, {"atoms": "O12–H23", "length_ang": 1.166, "bond_order": 0.48}, {"atoms": "O12–H30", "length_ang": 1.054, "bond_order": 0.61}]}, {"point": "intermediate 2", "what": "an adduct", "molecules": "Si₂H₁₂N₄F⁺ + 2 F⁻ + 3 H₂O", "free_energy_at_25_C_kJ_per_mol": {"ωB97M-V": -33.8, "PBE0-D3(BJ)": -27.9, "r²SCAN-D4": -41.1, "LC-ωPBE-D3(BJ)": -32.7, "ωB97M-V in C-PCM": -11.1}, "energy_without_thermal_terms_by_ωB97M-V_kJ_per_mol": -127.3, "centre": "Si2", "centre's_charge": 1.77, "centre's_neighbours": [{"atoms": "Si2–N5", "group": "NH₂(Si), which leaves", "length_ang": 1.86, "bond_order": 0.53, "charge": -0.99, "hydrogen_bonds_accepted": 0}, {"atoms": "Si2–N1", "group": "NH₂", "length_ang": 1.733, "bond_order": 0.79, "charge": -1.01, "hydrogen_bonds_accepted": 1, "angle_from_the_leaving_atom": 112}, {"atoms": "Si2–N3", "group": "NH₂", "length_ang": 1.707, "bond_order": 0.86, "charge": -1.03, "hydrogen_bonds_accepted": 0, "angle_from_the_leaving_atom": 117}, {"atoms": "Si2–N4", "group": "NH₃", "length_ang": 1.97, "bond_order": 0.45, "charge": -0.79, "hydrogen_bonds_accepted": 0, "angle_from_the_leaving_atom": 87}, {"atoms": "Si2–F7", "group": "F", "length_ang": 1.717, "bond_order": 0.48, "charge": -0.64, "hydrogen_bonds_accepted": 0, "angle_from_the_leaving_atom": 89}]}, {"point": "saddle 3", "what": "Between the two ends of its descents, Si2–N5 breaks.", "unstable_mode_per_cm": "99i", "that_mode_mostly_changes": ["Si2–N5"], "free_energy_at_25_C_kJ_per_mol": {"ωB97M-V": -10.1, "PBE0-D3(BJ)": -4.0, "r²SCAN-D4": -16.3, "LC-ωPBE-D3(BJ)": -4.1, "ωB97M-V in C-PCM": 14.7}, "energy_without_thermal_terms_by_ωB97M-V_kJ_per_mol": -85.0, "centre": "Si2", "centre's_charge": 1.86, "centre's_neighbours": [{"atoms": "Si2–N5", "group": "NH₂(Si), which leaves", "length_ang": 2.812, "bond_order": 0.1, "charge": -1.02, "hydrogen_bonds_accepted": 0}, {"atoms": "Si2–N1", "group": "NH₂", "length_ang": 1.681, "bond_order": 0.88, "charge": -1.05, "hydrogen_bonds_accepted": 0, "angle_from_the_leaving_atom": 85}, {"atoms": "Si2–N3", "group": "NH₂", "length_ang": 1.706, "bond_order": 0.83, "charge": -1.01, "hydrogen_bonds_accepted": 1, "angle_from_the_leaving_atom": 77}, {"atoms": "Si2–N4", "group": "NH₃", "length_ang": 1.806, "bond_order": 0.61, "charge": -0.83, "hydrogen_bonds_accepted": 0, "angle_from_the_leaving_atom": 74}, {"atoms": "Si2–F7", "group": "F", "length_ang": 1.638, "bond_order": 0.59, "charge": -0.6, "hydrogen_bonds_accepted": 0, "angle_from_the_leaving_atom": 169}]}, {"point": "the products' complex", "molecules": "SiH₇N₃F₂ + SiH₅N + F⁻ + 3 H₂O", "free_energy_at_25_C_kJ_per_mol": {"ωB97M-V": -74.4, "PBE0-D3(BJ)": -67.2, "r²SCAN-D4": -80.3, "LC-ωPBE-D3(BJ)": -66.7, "ωB97M-V in C-PCM": -57.6}, "energy_without_thermal_terms_by_ωB97M-V_kJ_per_mol": -159.6, "centre": "Si2", "centre's_charge": 1.86, "centre's_neighbours": [{"atoms": "Si2–N5", "group": "NH₂(Si), which leaves", "length_ang": 4.133, "bond_order": 0, "charge": -1.03, "hydrogen_bonds_accepted": 1}, {"atoms": "Si2–N1", "group": "NH₂", "length_ang": 1.737, "bond_order": 0.77, "charge": -1.02, "hydrogen_bonds_accepted": 1}, {"atoms": "Si2–N3", "group": "NH₂", "length_ang": 1.736, "bond_order": 0.77, "charge": -1.02, "hydrogen_bonds_accepted": 1}, {"atoms": "Si2–N4", "group": "NH₃", "length_ang": 1.952, "bond_order": 0.45, "charge": -0.79, "hydrogen_bonds_accepted": 0}, {"atoms": "Si2–F7", "group": "F", "length_ang": 1.658, "bond_order": 0.56, "charge": -0.61, "hydrogen_bonds_accepted": 0}, {"atoms": "Si2–F8", "group": "F", "length_ang": 1.711, "bond_order": 0.5, "charge": -0.66, "hydrogen_bonds_accepted": 0}]}], "another_path": {"mechanism": "associative: the centre takes a new group, and the bond breaks afterwards", "points": ["the reactants' complex", "saddle 1", "intermediate 1", {"point": "saddle 4", "what": "Between the two ends of its descents, H23 moves from F9 to N3.", "unstable_mode_per_cm": "475i", "that_mode_mostly_changes": ["N3–H23"], "free_energy_at_25_C_kJ_per_mol": {"ωB97M-V": -12.7, "PBE0-D3(BJ)": -1.5, "r²SCAN-D4": -12.4, "LC-ωPBE-D3(BJ)": -6.0, "ωB97M-V in C-PCM": 8.4}, "energy_without_thermal_terms_by_ωB97M-V_kJ_per_mol": -89.1, "centre": "Si2", "centre's_charge": 1.75, "centre's_neighbours": [{"atoms": "Si2–N5", "group": "NH(Si), which leaves", "length_ang": 1.749, "bond_order": 0.71, "charge": -1.19, "hydrogen_bonds_accepted": 1}, {"atoms": "Si2–N1", "group": "NH₂", "length_ang": 1.75, "bond_order": 0.75, "charge": -1.0, "hydrogen_bonds_accepted": 1, "angle_from_the_leaving_atom": 120}, {"atoms": "Si2–N3", "group": "NH₂", "length_ang": 1.736, "bond_order": 0.77, "charge": -1.04, "hydrogen_bonds_accepted": 1, "angle_from_the_leaving_atom": 114}, {"atoms": "Si2–N4", "group": "NH₃", "length_ang": 1.999, "bond_order": 0.42, "charge": -0.78, "hydrogen_bonds_accepted": 0, "angle_from_the_leaving_atom": 89}, {"atoms": "Si2–F7", "group": "F", "length_ang": 1.73, "bond_order": 0.46, "charge": -0.65, "hydrogen_bonds_accepted": 0, "angle_from_the_leaving_atom": 90}], "other_changing_bonds": [{"atoms": "N3–H23", "length_ang": 2.267, "bond_order": 0.04}, {"atoms": "F9–H23", "length_ang": 0.952, "bond_order": 0.69}], "other_imaginary_modes_counted_as_real_per_cm": ["21i"]}, {"point": "intermediate 3", "what": "an adduct", "molecules": "Si₂H₁₂N₄F⁺ + 2 F⁻ + 3 H₂O", "free_energy_at_25_C_kJ_per_mol": {"ωB97M-V": -58.2, "PBE0-D3(BJ)": -53.9, "r²SCAN-D4": -66.6, "LC-ωPBE-D3(BJ)": -57.0, "ωB97M-V in C-PCM": -35.3}, "energy_without_thermal_terms_by_ωB97M-V_kJ_per_mol": -155.1, "centre": "Si2", "centre's_charge": 1.78, "centre's_neighbours": [{"atoms": "Si2–N5", "group": "NH(Si), which leaves", "length_ang": 1.723, "bond_order": 0.79, "charge": -1.18, "hydrogen_bonds_accepted": 0}, {"atoms": "Si2–N1", "group": "NH₂", "length_ang": 1.728, "bond_order": 0.81, "charge": -1.01, "hydrogen_bonds_accepted": 1, "angle_from_the_leaving_atom": 129}, {"atoms": "Si2–N3", "group": "NH₃", "length_ang": 1.854, "bond_order": 0.55, "charge": -0.81, "hydrogen_bonds_accepted": 0, "angle_from_the_leaving_atom": 116}, {"atoms": "Si2–N4", "group": "NH₃", "length_ang": 1.966, "bond_order": 0.46, "charge": -0.79, "hydrogen_bonds_accepted": 0, "angle_from_the_leaving_atom": 91}, {"atoms": "Si2–F7", "group": "F", "length_ang": 1.716, "bond_order": 0.48, "charge": -0.64, "hydrogen_bonds_accepted": 0, "angle_from_the_leaving_atom": 91}]}, {"point": "saddle 5", "what": "Between the two ends of its descents, Si2–F7 forms.", "unstable_mode_per_cm": "118i", "that_mode_mostly_changes": ["Si2–F7"], "free_energy_at_25_C_kJ_per_mol": {"ωB97M-V": -14.1, "PBE0-D3(BJ)": -1.7, "r²SCAN-D4": -18.9, "LC-ωPBE-D3(BJ)": -10.2, "ωB97M-V in C-PCM": 14.2}, "energy_without_thermal_terms_by_ωB97M-V_kJ_per_mol": -108.2, "centre": "Si2", "centre's_charge": 1.77, "centre's_neighbours": [{"atoms": "Si2–N5", "group": "NH(Si), which leaves", "length_ang": 1.765, "bond_order": 0.68, "charge": -1.18, "hydrogen_bonds_accepted": 1}, {"atoms": "Si2–N1", "group": "NH₃", "length_ang": 1.908, "bond_order": 0.52, "charge": -0.76, "hydrogen_bonds_accepted": 0, "angle_from_the_leaving_atom": 96}, {"atoms": "Si2–N3", "group": "NH₂", "length_ang": 1.738, "bond_order": 0.8, "charge": -1.02, "hydrogen_bonds_accepted": 0, "angle_from_the_leaving_atom": 108}, {"atoms": "Si2–N4", "group": "NH₃", "length_ang": 1.941, "bond_order": 0.47, "charge": -0.77, "hydrogen_bonds_accepted": 0, "angle_from_the_leaving_atom": 96}, {"atoms": "Si2–F7", "group": "F", "length_ang": 2.549, "bond_order": 0.12, "charge": -0.71, "hydrogen_bonds_accepted": 2, "angle_from_the_leaving_atom": 163}, {"atoms": "Si2–F8", "group": "F", "length_ang": 1.7, "bond_order": 0.52, "charge": -0.64, "hydrogen_bonds_accepted": 0, "angle_from_the_leaving_atom": 100}]}, {"point": "intermediate 4", "what": "an adduct", "molecules": "Si₂H₁₂N₄F₂ + F⁻ + 3 H₂O", "free_energy_at_25_C_kJ_per_mol": {"ωB97M-V": -70.9, "PBE0-D3(BJ)": -58.3, "r²SCAN-D4": -76.5, "LC-ωPBE-D3(BJ)": -64.9, "ωB97M-V in C-PCM": -49.6}, "energy_without_thermal_terms_by_ωB97M-V_kJ_per_mol": -165.6, "centre": "Si2", "centre's_charge": 1.8, "centre's_neighbours": [{"atoms": "Si2–N5", "group": "NH(Si), which leaves", "length_ang": 1.808, "bond_order": 0.63, "charge": -1.18, "hydrogen_bonds_accepted": 1}, {"atoms": "Si2–N1", "group": "NH₃", "length_ang": 1.992, "bond_order": 0.42, "charge": -0.75, "hydrogen_bonds_accepted": 0, "angle_from_the_leaving_atom": 93}, {"atoms": "Si2–N3", "group": "NH₂", "length_ang": 1.808, "bond_order": 0.65, "charge": -1.01, "hydrogen_bonds_accepted": 1, "angle_from_the_leaving_atom": 94}, {"atoms": "Si2–N4", "group": "NH₃", "length_ang": 1.965, "bond_order": 0.44, "charge": -0.75, "hydrogen_bonds_accepted": 0, "angle_from_the_leaving_atom": 93}, {"atoms": "Si2–F7", "group": "F", "length_ang": 1.737, "bond_order": 0.47, "charge": -0.65, "hydrogen_bonds_accepted": 0, "angle_from_the_leaving_atom": 89}, {"atoms": "Si2–F8", "group": "F", "length_ang": 1.732, "bond_order": 0.48, "charge": -0.66, "hydrogen_bonds_accepted": 0, "angle_from_the_leaving_atom": 176}]}, {"point": "saddle 6", "what": "Between the two ends of its descents, H19 moves from O10 to N5.", "unstable_mode_per_cm": "652i", "that_mode_mostly_changes": ["O10–H19", "N5–H19"], "free_energy_at_25_C_kJ_per_mol": {"ωB97M-V": -31.6, "PBE0-D3(BJ)": -28.4, "r²SCAN-D4": -48.6, "LC-ωPBE-D3(BJ)": -30.5, "ωB97M-V in C-PCM": -7.3}, "energy_without_thermal_terms_by_ωB97M-V_kJ_per_mol": -125.0, "note": "By ωB97M-V, with the thermal terms, it lies under a neighbouring minimum, and so is no barrier from that side.", "centre": "Si2", "centre's_charge": 1.8, "centre's_neighbours": [{"atoms": "Si2–N5", "group": "NH₂(Si), which leaves", "length_ang": 1.925, "bond_order": 0.52, "charge": -1.01, "hydrogen_bonds_accepted": 0}, {"atoms": "Si2–N1", "group": "NH₃", "length_ang": 1.961, "bond_order": 0.46, "charge": -0.77, "hydrogen_bonds_accepted": 0, "angle_from_the_leaving_atom": 88}, {"atoms": "Si2–N3", "group": "NH₂", "length_ang": 1.81, "bond_order": 0.67, "charge": -1.0, "hydrogen_bonds_accepted": 1, "angle_from_the_leaving_atom": 177}, {"atoms": "Si2–N4", "group": "NH₃", "length_ang": 1.951, "bond_order": 0.46, "charge": -0.78, "hydrogen_bonds_accepted": 0, "angle_from_the_leaving_atom": 89}, {"atoms": "Si2–F7", "group": "F", "length_ang": 1.717, "bond_order": 0.48, "charge": -0.63, "hydrogen_bonds_accepted": 0, "angle_from_the_leaving_atom": 87}, {"atoms": "Si2–F8", "group": "F", "length_ang": 1.706, "bond_order": 0.5, "charge": -0.65, "hydrogen_bonds_accepted": 0, "angle_from_the_leaving_atom": 89}], "other_changing_bonds": [{"atoms": "N5–H19", "length_ang": 1.2, "bond_order": 0.53}, {"atoms": "O10–H19", "length_ang": 1.334, "bond_order": 0.33}]}, {"point": "intermediate 5", "what": "an adduct", "molecules": "Si₂H₁₃N₄F₂⁺ + F⁻ + OH⁻ + 2 H₂O", "free_energy_at_25_C_kJ_per_mol": {"ωB97M-V": -28.7, "PBE0-D3(BJ)": -22.1, "r²SCAN-D4": -40.8, "LC-ωPBE-D3(BJ)": -26.8, "ωB97M-V in C-PCM": -6.7}, "energy_without_thermal_terms_by_ωB97M-V_kJ_per_mol": -130.8, "centre": "Si2", "centre's_charge": 1.81, "centre's_neighbours": [{"atoms": "Si2–N5", "group": "NH₂(Si), which leaves", "length_ang": 1.94, "bond_order": 0.48, "charge": -0.97, "hydrogen_bonds_accepted": 0}, {"atoms": "Si2–N1", "group": "NH₂", "length_ang": 1.803, "bond_order": 0.66, "charge": -1.01, "hydrogen_bonds_accepted": 1, "angle_from_the_leaving_atom": 90}, {"atoms": "Si2–N3", "group": "NH₃", "length_ang": 1.928, "bond_order": 0.48, "charge": -0.77, "hydrogen_bonds_accepted": 0, "angle_from_the_leaving_atom": 91}, {"atoms": "Si2–N4", "group": "NH₃", "length_ang": 1.947, "bond_order": 0.47, "charge": -0.77, "hydrogen_bonds_accepted": 0, "angle_from_the_leaving_atom": 89}, {"atoms": "Si2–F7", "group": "F", "length_ang": 1.703, "bond_order": 0.51, "charge": -0.65, "hydrogen_bonds_accepted": 0, "angle_from_the_leaving_atom": 176}, {"atoms": "Si2–F8", "group": "F", "length_ang": 1.724, "bond_order": 0.48, "charge": -0.64, "hydrogen_bonds_accepted": 0, "angle_from_the_leaving_atom": 87}]}, {"point": "saddle 7", "what": "Between the two ends of its descents, H17 moves from N4 to O10.", "unstable_mode_per_cm": "1023i", "that_mode_mostly_changes": ["O10–H17", "N4–H17"], "free_energy_at_25_C_kJ_per_mol": {"ωB97M-V": -26.0, "PBE0-D3(BJ)": -21.2, "r²SCAN-D4": -42.4, "LC-ωPBE-D3(BJ)": -24.5, "ωB97M-V in C-PCM": -5.8}, "energy_without_thermal_terms_by_ωB97M-V_kJ_per_mol": -117.5, "centre": "Si2", "centre's_charge": 1.8, "centre's_neighbours": [{"atoms": "Si2–N5", "group": "NH₂(Si), which leaves", "length_ang": 1.978, "bond_order": 0.44, "charge": -0.95, "hydrogen_bonds_accepted": 0}, {"atoms": "Si2–N1", "group": "NH₃", "length_ang": 1.976, "bond_order": 0.45, "charge": -0.77, "hydrogen_bonds_accepted": 0, "angle_from_the_leaving_atom": 86}, {"atoms": "Si2–N3", "group": "NH₂", "length_ang": 1.812, "bond_order": 0.65, "charge": -1.01, "hydrogen_bonds_accepted": 1, "angle_from_the_leaving_atom": 89}, {"atoms": "Si2–N4", "group": "NH₃", "length_ang": 1.86, "bond_order": 0.57, "charge": -0.87, "hydrogen_bonds_accepted": 0, "angle_from_the_leaving_atom": 92}, {"atoms": "Si2–F7", "group": "F", "length_ang": 1.73, "bond_order": 0.47, "charge": -0.64, "hydrogen_bonds_accepted": 0, "angle_from_the_leaving_atom": 86}, {"atoms": "Si2–F8", "group": "F", "length_ang": 1.711, "bond_order": 0.5, "charge": -0.65, "hydrogen_bonds_accepted": 0, "angle_from_the_leaving_atom": 174}], "other_changing_bonds": [{"atoms": "N4–H17", "length_ang": 1.282, "bond_order": 0.45}, {"atoms": "O10–H17", "length_ang": 1.236, "bond_order": 0.42}]}, {"point": "intermediate 6", "what": "an adduct", "molecules": "Si₂H₁₂N₄F₂ + F⁻ + 3 H₂O", "free_energy_at_25_C_kJ_per_mol": {"ωB97M-V": -41.8, "PBE0-D3(BJ)": -30.9, "r²SCAN-D4": -46.8, "LC-ωPBE-D3(BJ)": -37.3, "ωB97M-V in C-PCM": -17.9}, "energy_without_thermal_terms_by_ωB97M-V_kJ_per_mol": -131.5, "centre": "Si2", "centre's_charge": 1.79, "centre's_neighbours": [{"atoms": "Si2–N5", "group": "NH₂(Si), which leaves", "length_ang": 2.01, "bond_order": 0.41, "charge": -0.94, "hydrogen_bonds_accepted": 0}, {"atoms": "Si2–N1", "group": "NH₃", "length_ang": 1.985, "bond_order": 0.44, "charge": -0.76, "hydrogen_bonds_accepted": 0, "angle_from_the_leaving_atom": 88}, {"atoms": "Si2–N3", "group": "NH₂", "length_ang": 1.819, "bond_order": 0.64, "charge": -1.01, "hydrogen_bonds_accepted": 1, "angle_from_the_leaving_atom": 89}, {"atoms": "Si2–N4", "group": "NH₂", "length_ang": 1.819, "bond_order": 0.65, "charge": -0.99, "hydrogen_bonds_accepted": 1, "angle_from_the_leaving_atom": 91}, {"atoms": "Si2–F7", "group": "F", "length_ang": 1.737, "bond_order": 0.47, "charge": -0.64, "hydrogen_bonds_accepted": 0, "angle_from_the_leaving_atom": 85}, {"atoms": "Si2–F8", "group": "F", "length_ang": 1.721, "bond_order": 0.49, "charge": -0.66, "hydrogen_bonds_accepted": 0, "angle_from_the_leaving_atom": 172}]}, {"point": "saddle 8", "what": "Between the two ends of its descents, Si2–N5 breaks.", "unstable_mode_per_cm": "87i", "that_mode_mostly_changes": ["Si2–N5"], "free_energy_at_25_C_kJ_per_mol": {"ωB97M-V": -25.1, "PBE0-D3(BJ)": -13.0, "r²SCAN-D4": -30.1, "LC-ωPBE-D3(BJ)": -14.5, "ωB97M-V in C-PCM": -5.7}, "energy_without_thermal_terms_by_ωB97M-V_kJ_per_mol": -114.5, "centre": "Si2", "centre's_charge": 1.84, "centre's_neighbours": [{"atoms": "Si2–N5", "group": "NH₂(Si), which leaves", "length_ang": 2.607, "bond_order": 0.15, "charge": -0.99, "hydrogen_bonds_accepted": 0}, {"atoms": "Si2–N1", "group": "NH₂", "length_ang": 1.787, "bond_order": 0.68, "charge": -1.0, "hydrogen_bonds_accepted": 1, "angle_from_the_leaving_atom": 84}, {"atoms": "Si2–N3", "group": "NH₂", "length_ang": 1.768, "bond_order": 0.71, "charge": -1.01, "hydrogen_bonds_accepted": 1, "angle_from_the_leaving_atom": 173}, {"atoms": "Si2–N4", "group": "NH₃", "length_ang": 1.937, "bond_order": 0.47, "charge": -0.77, "hydrogen_bonds_accepted": 0, "angle_from_the_leaving_atom": 82}, {"atoms": "Si2–F7", "group": "F", "length_ang": 1.694, "bond_order": 0.53, "charge": -0.62, "hydrogen_bonds_accepted": 0, "angle_from_the_leaving_atom": 77}, {"atoms": "Si2–F8", "group": "F", "length_ang": 1.695, "bond_order": 0.53, "charge": -0.63, "hydrogen_bonds_accepted": 0, "angle_from_the_leaving_atom": 77}]}, "the products' complex"]}, "net_reaction": {"about": "That bond's reaction with the neutral reagent, between separate molecules in the continuum with no explicit water, each at 1 mol/L but for water, which is pure. Against eight measured equilibria, ωB97M-V's net reactions are 28 kJ/mol (109%) too favourable for the four in which HF replaces a borate's OH, and 6 (47%) off on average for the rest. Against the NBS tables (Wagman et al., J. Phys. Chem. Ref. Data 11, Suppl. 2, 1982), ωB97M-V in SMD hydrates a lone HF 14 kJ/mol (43%) too weakly, and a water 4 kJ/mol (16%) too strongly, which by itself makes the side with HF too high.", "smiles": "F + N[Si](N)(N)N[SiH3] >> N[SiH3] + N[Si](N)(N)F", "free_energy_at_25_C_kJ_per_mol": {"ωB97M-V": -86.1, "PBE0-D3(BJ)": -81.1, "r²SCAN-D4": -89.2, "LC-ωPBE-D3(BJ)": -81.9, "CCSD(T)": -83.0, "ωB97M-V in C-PCM": -86.6}, "energy_without_thermal_terms_by_ωB97M-V_kJ_per_mol": -73.3}, "other_saddles_or_held_points": {"about": "These are the structures' own B3LYP-D4 energies, with no thermal terms, above the reactants' complex. None is on the paths above.", "list": [{"between": ["intermediate 3", "intermediate 2"], "is_a_saddle": true, "energy_kJ_per_mol": 12.2, "changing_bonds_ang": ["N–H 2.26", "N–H 2.15"]}, {"between": ["the reactants' complex", "intermediate 3"], "is_a_saddle": true, "energy_kJ_per_mol": 21.9, "changing_bonds_ang": ["Si–F 2.58"]}]}, "starts_in_the_search": 9626, "series": ["Si–NHSiH₃, with NH₂ or OH on the centre, in which what changes is the number of OH groups on the centre", "Si–NHSiH₃, with NH₂ or F on the centre, in which what changes is the number of F groups on the centre", "Si–NHSiH₃, with NH₂ or H on the centre, in which what changes is the number of H groups on the centre", "Si–NHSiH₃, with NH₂ or CH₃ on the centre, in which what changes is the number of CH₃ groups on the centre", "Si–NHSiH₃, with NH₂ or SiH₃ on the centre, in which what changes is the number of SiH₃ groups on the centre", "Si–NHSiH₃, with NH₂ or OSiH₃ on the centre, in which what changes is the number of OSiH₃ groups on the centre", "Si(NH₂)–NHSiH₃, with NH₂ or NHSiH₃ on the centre, in which what changes is the number of NHSiH₃ groups on the centre", "Si(NH₂)₃ bound to N, in which what changes is the group that leaves", "Si(NH₂)₃ bound to SiH₃ through a bridge, in which what changes is the bridge", "Si(NH₂)₃–NHSiH₃ with each etchant"], "structures_ang": {"the separate cluster": ["N -0.501 1.489 0.628", "Si 0.413 0.029 0.599", "N 2.025 0.571 0.354", "N 0.536 -1.035 1.945", "N -0.399 -0.903 -0.616", "Si -1.293 -0.331 -1.976", "H -0.137 2.301 1.121", "H -1.515 1.454 0.710", "H 2.795 -0.093 0.399", "H 2.219 1.297 -0.332", "H -0.263 -1.604 2.216", "H 1.068 -0.753 2.766", "H -0.229 -1.908 -0.598", "H -1.598 -1.494 -2.849", "H -0.539 0.672 -2.774", "H -2.581 0.309 -1.592"], "the reactants' complex": ["N -0.699 -0.384 0.519", "Si 1.083 -0.339 0.958", "N 1.427 -1.081 2.440", "N 1.327 1.334 1.063", "N 1.829 -1.268 -0.263", "Si 3.101 -2.434 -0.154", "F -1.102 0.776 -1.878", "F -4.337 1.033 0.877", "F -2.280 1.515 1.781", "O -3.717 0.279 -1.737", "O -1.086 2.930 -0.277", "O 0.962 -0.353 -2.993", "H -0.867 -0.021 -0.457", "H -1.081 -1.334 0.560", "H 1.439 -2.091 2.565", "H 1.264 -0.595 3.318", "H 0.715 1.998 0.587", "H 2.247 1.725 1.249", "H 1.583 -1.000 -1.229", "H 4.388 -1.854 0.317", "H 2.749 -3.530 0.787", "H 3.311 -3.002 -1.508", "H -3.385 1.264 1.318", "H -1.284 0.223 1.134", "H -2.750 0.467 -1.813", "H -3.951 0.542 -0.825", "H -1.531 2.531 0.501", "H -1.084 2.197 -0.938", "H 0.171 0.121 -2.616", "H 1.560 0.350 -3.286"], "saddle 1": ["N -0.926 -1.015 0.458", "Si 0.889 -0.618 0.479", "N 1.394 -1.304 1.984", "N 1.119 1.060 0.787", "N 1.676 -1.602 -0.676", "Si 1.511 -1.695 -2.396", "F 0.148 0.286 -1.511", "F -4.645 -0.474 2.247", "F -2.382 -0.040 2.568", "O -1.323 2.256 1.693", "O -1.902 1.997 -1.080", "O 1.463 2.301 -2.585", "H -1.380 -0.669 -0.393", "H -1.062 -2.032 0.480", "H 1.129 -0.846 2.854", "H 1.370 -2.314 2.107", "H 1.836 1.278 1.478", "H 1.199 1.686 -0.010", "H 2.341 -2.262 -0.272", "H 0.143 -2.004 -2.877", "H 2.067 -0.554 -3.163", "H 2.351 -2.873 -2.771", "H -3.642 -0.280 2.390", "H -1.451 -0.633 1.281", "H -1.791 1.480 2.079", "H -0.437 1.884 1.455", "H -1.793 2.149 -0.116", "H -1.160 1.388 -1.299", "H 0.992 1.514 -2.211", "H 2.268 1.935 -2.980"], "intermediate 1": ["N -1.414 0.430 -1.201", "Si -0.125 -0.653 -0.691", "N 1.073 0.940 -0.570", "N 0.968 -1.319 -1.893", "N 0.071 -0.947 1.009", "Si -0.767 -2.133 1.929", "F 3.397 0.574 1.205", "F -1.180 -2.017 -0.836", "F 1.772 0.875 2.794", "O 0.186 -0.244 -4.374", "O 0.027 2.679 1.778", "O -2.446 1.511 1.153", "H -2.187 -0.014 -1.693", "H -1.168 1.289 -1.690", "H 1.237 1.373 -1.483", "H 0.678 1.669 0.042", "H 1.955 -1.068 -1.846", "H 0.893 -2.325 -2.042", "H 0.643 -0.314 1.572", "H -0.343 -1.970 3.348", "H -0.459 -3.535 1.536", "H -2.249 -1.991 1.897", "H 1.998 0.721 -0.172", "H 2.646 0.717 1.978", "H 0.452 -0.621 -3.488", "H -0.612 0.271 -4.185", "H -0.842 2.233 1.660", "H 0.610 2.020 2.218", "H -2.118 1.075 0.312", "H -2.695 0.776 1.733"], "saddle 2": ["N -0.697 2.258 -1.943", "Si -0.821 1.590 -0.360", "N -0.679 2.432 1.136", "N 1.140 1.301 -0.348", "N -1.020 -0.206 -0.239", "Si -2.590 -0.943 -0.527", "F -2.537 1.803 -0.350", "F 1.336 -1.404 -1.362", "F 2.021 0.182 2.139", "O 0.711 -3.211 0.369", "O 3.443 -1.152 0.276", "O -0.017 -1.121 1.894", "H -1.524 2.489 -2.486", "H 0.148 2.266 -2.503", "H 0.203 2.728 1.543", "H -1.467 2.944 1.520", "H 1.408 0.523 -0.970", "H 1.661 2.132 -0.640", "H -0.292 -0.687 -0.801", "H -2.363 -2.412 -0.581", "H -3.206 -0.534 -1.811", "H -3.510 -0.659 0.596", "H -0.537 -0.639 0.968", "H 1.494 1.031 0.587", "H -0.102 -3.649 0.075", "H 0.941 -2.562 -0.364", "H 2.714 -1.268 -0.381", "H 3.001 -0.673 1.016", "H 0.275 -1.992 1.499", "H 0.866 -0.567 2.048"], "intermediate 2": ["N -0.776 1.296 -2.111", "Si -0.987 1.022 -0.413", "N -1.389 2.102 0.845", "N 0.926 1.393 -0.123", "N -0.606 -0.736 0.064", "Si -1.806 -2.024 -0.295", "F -2.631 0.579 -0.635", "F 1.914 -1.135 -0.920", "F 0.096 -0.953 2.602", "O 1.372 1.280 2.801", "O 2.294 -2.086 1.541", "O 0.629 -1.027 -3.225", "H -1.619 1.417 -2.669", "H -0.049 1.928 -2.440", "H -2.354 2.288 1.102", "H -0.726 2.658 1.375", "H 1.517 0.661 -0.556", "H 1.214 2.298 -0.506", "H 0.319 -1.003 -0.359", "H -1.101 -3.301 -0.034", "H -2.207 -1.960 -1.712", "H -2.949 -1.891 0.627", "H -0.391 -0.776 1.111", "H 1.172 1.406 0.884", "H 0.884 0.405 2.789", "H 2.286 1.055 3.029", "H 2.213 -1.757 0.612", "H 1.499 -1.711 1.990", "H 0.061 -0.270 -2.955", "H 1.193 -1.154 -2.420"], "saddle 3": ["N -0.379 0.431 -2.355", "Si 0.136 1.412 -1.090", "N -0.893 2.278 -0.040", "N 1.559 0.612 -0.319", "N -0.929 -0.604 0.555", "Si -2.593 -0.998 0.258", "F 0.910 2.674 -1.792", "F 1.447 -2.057 -0.292", "F 2.097 0.856 2.250", "O -0.062 -2.648 -2.309", "O 2.090 -1.795 2.301", "O -0.074 2.193 2.782", "H -0.971 0.804 -3.093", "H -0.403 -0.589 -2.313", "H -0.987 3.276 -0.230", "H -1.794 1.882 0.217", "H 1.533 -0.446 -0.388", "H 2.421 0.909 -0.792", "H -0.245 -1.344 0.359", "H -3.383 0.256 0.359", "H -3.181 -1.978 1.214", "H -2.710 -1.556 -1.108", "H -0.725 -0.219 1.479", "H 1.715 0.807 0.720", "H 0.559 -2.469 -1.549", "H 0.512 -2.880 -3.053", "H 1.863 -1.974 1.358", "H 2.101 -0.805 2.349", "H -0.383 2.292 1.856", "H 0.770 1.679 2.667"], "the products' complex": ["N 1.483 0.940 2.329", "Si 1.188 1.126 0.627", "N -0.368 1.389 -0.096", "N 0.918 -0.800 0.457", "N 0.531 -1.572 -2.434", "Si 0.969 -0.376 -3.603", "F 2.489 0.949 -0.386", "F 1.469 2.810 0.732", "F -1.547 -1.820 1.269", "O -2.476 0.566 1.703", "O -2.274 -1.714 -1.215", "O -0.914 1.268 3.897", "H 2.003 1.685 2.789", "H 1.770 0.037 2.700", "H -0.556 2.320 -0.462", "H -0.758 0.688 -0.723", "H 0.031 -1.157 0.873", "H 1.685 -1.334 0.875", "H 0.938 -2.502 -2.543", "H 0.530 -0.661 -5.000", "H 2.448 -0.253 -3.622", "H 0.358 0.912 -3.197", "H -2.660 -0.831 -1.315", "H 0.891 -1.075 -0.545", "H -1.819 1.016 1.120", "H -2.202 -0.388 1.601", "H -2.005 -1.763 -0.251", "H -0.462 -1.662 -2.184", "H -0.073 1.174 3.385", "H -1.590 1.028 3.221"], "saddle 4": ["N -0.812 1.156 -1.530", "Si -1.076 0.782 0.159", "N -1.436 1.923 1.416", "N 0.871 1.104 0.477", "N -0.877 -0.860 0.728", "Si -2.055 -2.111 0.586", "F -2.757 0.492 -0.131", "F 2.529 -0.676 -0.978", "F -1.232 -0.172 3.605", "O 3.029 1.479 -2.392", "O 1.972 -2.169 1.085", "O 0.453 -1.202 -2.578", "H -1.641 1.388 -2.074", "H -0.053 1.782 -1.794", "H -2.386 2.272 1.514", "H -0.762 2.602 1.759", "H 1.122 0.962 1.459", "H 1.478 0.471 -0.078", "H 0.067 -1.212 0.906", "H -1.413 -3.374 1.044", "H -2.542 -2.344 -0.801", "H -3.251 -1.886 1.440", "H -1.222 0.054 2.680", "H 1.152 2.061 0.245", "H 2.856 0.654 -1.867", "H 2.156 1.738 -2.724", "H 2.240 -1.613 0.304", "H 2.422 -1.765 1.842", "H -0.092 -0.431 -2.283", "H 1.261 -1.106 -2.019"], "intermediate 3": ["N 0.306 -2.204 -1.215", "Si -0.323 -0.624 -0.912", "N 0.962 0.688 -0.662", "N -0.177 -0.940 1.023", "N -1.962 -0.117 -0.750", "Si -2.987 0.481 -2.009", "F -0.334 -0.249 -2.586", "F 0.082 2.713 0.829", "F 2.572 -0.405 1.305", "O 2.110 1.966 2.426", "O -1.528 1.354 2.300", "O 3.189 -2.093 -0.624", "H 0.180 -2.953 -0.537", "H 0.221 -2.570 -2.162", "H 1.359 1.014 -1.547", "H 0.572 1.534 -0.154", "H -0.618 -1.818 1.313", "H -0.628 -0.189 1.577", "H -2.390 -0.140 0.173", "H -4.306 0.773 -1.386", "H -2.488 1.737 -2.627", "H -3.206 -0.500 -3.103", "H 1.740 0.350 -0.056", "H 0.817 -0.971 1.318", "H 2.319 1.075 2.049", "H 1.369 2.295 1.862", "H -1.261 1.506 3.218", "H -0.927 1.941 1.752", "H 3.072 -1.474 0.141", "H 2.267 -2.184 -0.953"], "saddle 5": ["N -0.271 -0.679 1.522", "Si 0.692 -0.353 -0.092", "N 1.745 0.521 -1.164", "N -0.757 0.814 -0.646", "N 0.114 -1.777 -0.959", "Si 0.398 -2.016 -2.648", "F 0.814 1.690 1.428", "F 2.010 -1.019 0.750", "F -2.842 0.207 1.063", "O -2.853 -1.919 -0.554", "O -1.650 2.350 2.249", "O 3.264 2.447 1.396", "H 0.120 -0.069 2.246", "H -0.153 -1.649 1.828", "H 2.746 0.456 -1.001", "H 1.511 1.451 -1.499", "H -0.513 1.781 -0.417", "H -0.913 0.765 -1.657", "H 0.168 -2.643 -0.417", "H 1.825 -2.182 -3.038", "H -0.317 -3.252 -3.066", "H -0.154 -0.868 -3.410", "H -0.719 2.162 1.975", "H -1.663 0.623 -0.175", "H -2.960 -1.154 0.064", "H -1.291 -0.474 1.471", "H -1.894 -1.906 -0.761", "H -2.167 1.608 1.859", "H 3.409 2.923 2.226", "H 2.303 2.160 1.425"], "intermediate 4": ["N -0.310 2.846 -0.017", "Si 0.125 1.135 0.905", "N 1.587 0.843 -0.117", "N 0.498 -0.380 2.099", "N -0.963 0.159 -0.159", "Si -2.679 0.252 -0.147", "F -1.235 1.464 1.933", "F 1.079 2.093 1.987", "F 1.244 -3.014 -1.495", "O -0.776 -2.767 0.162", "O 2.683 -1.665 0.279", "O 0.482 -0.900 -2.789", "H 0.412 3.552 0.147", "H -1.195 3.249 0.304", "H 2.319 1.542 0.006", "H 1.403 0.774 -1.118", "H 1.128 -1.063 1.660", "H 0.945 -0.073 2.966", "H -0.571 -0.076 -1.076", "H -3.238 1.634 -0.222", "H -3.193 -0.478 -1.341", "H -3.284 -0.387 1.052", "H 2.184 -2.209 -0.382", "H -0.357 -0.876 2.361", "H -0.150 -1.195 -3.459", "H -0.387 2.726 -1.030", "H -0.020 -2.933 -0.463", "H 2.347 -0.731 0.119", "H -0.851 -1.786 0.156", "H 0.772 -1.737 -2.322"], "saddle 6": ["N 0.255 -0.400 1.574", "Si 1.191 0.057 -0.087", "N 1.888 1.525 0.711", "N -0.355 1.122 -0.619", "N 0.368 -1.484 -0.896", "Si 0.960 -1.993 -2.489", "F 1.898 0.386 -1.617", "F 2.475 -0.948 0.416", "F -1.749 1.517 1.800", "O -2.109 -1.070 -1.211", "O 0.375 2.876 2.617", "O -3.409 -0.406 1.040", "H 0.914 -0.339 2.355", "H -0.140 -1.344 1.607", "H 2.799 1.328 1.127", "H 2.052 2.281 0.044", "H -1.043 0.590 -1.172", "H -0.879 1.482 0.200", "H -0.816 -1.345 -1.031", "H 2.425 -2.187 -2.530", "H 0.319 -3.304 -2.774", "H 0.514 -1.030 -3.517", "H 0.972 2.405 1.963", "H -0.063 1.926 -1.180", "H -2.480 -1.716 -1.829", "H -0.521 0.259 1.789", "H 0.459 -2.281 -0.258", "H -0.498 2.460 2.415", "H -2.831 0.331 1.359", "H -2.971 -0.697 0.191"], "intermediate 5": ["N -1.353 1.004 -0.592", "Si -0.029 1.298 0.596", "N -1.034 0.467 2.016", "N 1.101 2.143 -0.746", "N 0.775 -0.406 0.133", "Si 2.397 -0.810 0.755", "F -0.635 2.816 1.073", "F 1.262 1.498 1.721", "F 0.992 0.081 -2.554", "O -0.902 -2.221 1.350", "O -0.773 -1.820 -2.976", "O -2.424 -1.559 -0.691", "H 0.126 -1.180 0.470", "H -2.052 1.748 -0.592", "H -2.020 0.741 1.975", "H -1.008 -0.581 1.960", "H 1.193 1.511 -1.572", "H 0.675 3.014 -1.074", "H 0.799 -0.447 -0.910", "H 2.792 -2.091 0.118", "H 2.339 -0.999 2.217", "H 3.366 0.235 0.366", "H -0.106 -1.094 -2.837", "H 2.039 2.379 -0.413", "H -0.420 -3.028 1.577", "H -1.027 0.911 -1.555", "H -1.893 -1.970 0.055", "H -0.689 0.739 2.940", "H -2.139 -0.600 -0.627", "H -1.355 -1.777 -2.183"], "saddle 7": ["N 0.261 2.507 0.417", "Si 0.713 0.672 0.996", "N 1.659 0.387 -0.524", "N 1.011 -1.052 1.626", "N -0.930 0.107 0.050", "Si -2.492 0.178 0.917", "F -0.308 0.977 2.358", "F 2.039 1.323 1.859", "F -0.834 1.804 -2.037", "O -0.333 -2.806 0.423", "O -0.466 -0.376 -3.482", "O 1.123 -2.003 -1.765", "H -0.392 2.982 1.045", "H -0.151 2.504 -0.537", "H 2.659 0.541 -0.387", "H 1.384 0.977 -1.310", "H 0.330 -1.978 1.058", "H 1.989 -1.317 1.484", "H -0.990 0.686 -0.826", "H -2.790 1.585 1.251", "H -3.526 -0.322 -0.024", "H -2.464 -0.695 2.104", "H 0.044 -0.974 -2.893", "H 0.849 -1.113 2.633", "H 0.584 -2.448 -1.063", "H 1.107 3.081 0.383", "H -0.104 -3.679 0.774", "H -0.590 0.458 -2.955", "H -0.786 -0.856 -0.274", "H 1.403 -1.151 -1.301"], "intermediate 6": ["N 1.062 1.744 -0.189", "Si 1.006 0.080 0.891", "N 1.934 -0.752 -0.433", "N 0.840 -1.393 1.946", "N -0.702 -0.387 -0.062", "Si -2.231 -0.200 0.848", "F -0.015 1.002 1.952", "F 2.404 0.714 1.670", "F -0.848 1.355 -2.224", "O -0.587 -3.376 0.773", "O 1.197 -0.175 -3.041", "O -2.383 3.276 -1.408", "H 0.862 2.562 0.391", "H 0.400 1.758 -0.985", "H 1.851 -1.770 -0.388", "H 2.935 -0.556 -0.372", "H -0.029 -2.665 1.243", "H 1.750 -1.819 2.128", "H -0.786 0.161 -0.944", "H -2.572 1.233 0.930", "H -3.287 -0.896 0.070", "H -2.128 -0.828 2.177", "H 1.494 -0.400 -2.106", "H 0.438 -1.189 2.862", "H -2.663 3.014 -0.519", "H 1.997 1.882 -0.582", "H 0.057 -3.941 0.321", "H 0.418 0.406 -2.879", "H -0.612 -1.367 -0.352", "H -1.804 2.526 -1.720"], "saddle 8": ["N 0.147 -0.597 1.367", "Si 1.321 0.114 0.222", "N 1.998 1.462 1.145", "N -0.157 1.072 -0.584", "N 0.503 -1.784 -1.367", "Si 0.900 -1.611 -3.056", "F 2.138 0.452 -1.222", "F 2.425 -1.137 0.523", "F -1.897 1.943 1.346", "O -1.983 -2.017 0.420", "O 0.167 3.516 1.791", "O -3.726 0.156 0.840", "H 0.589 -1.151 2.101", "H -1.162 -1.546 0.786", "H 2.219 1.217 2.112", "H 2.840 1.871 0.738", "H -0.685 0.491 -1.238", "H -0.841 1.426 0.124", "H -0.480 -1.964 -1.148", "H 2.371 -1.657 -3.207", "H 0.317 -2.687 -3.906", "H 0.360 -0.321 -3.549", "H 0.859 2.846 1.539", "H 0.176 1.878 -1.119", "H -2.105 -2.794 0.984", "H -0.434 0.111 1.823", "H 1.051 -2.494 -0.880", "H -0.672 3.003 1.673", "H -3.047 0.856 1.046", "H -3.191 -0.654 0.694"]}, "run_times": ["search by a learned potential (OrbMol-v2) plus a model of solvation (30 atoms): 706 s on 32 vCPUs (Intel Xeon).", "convergence of saddles, with the descents to their ends, by B3LYP-D4 in C-PCM water, in PySCF, 10 runs (30 atoms): 296 to 904 s each on 8 vCPUs (AMD EPYC, Intel Xeon).", "relaxation of the lowest candidates by B3LYP-D4 in C-PCM water, in PySCF, 8 runs (30 atoms): 248 to 630 s each on 8 vCPUs (AMD EPYC, Intel Xeon).", "vibrations by B3LYP-D4 in C-PCM water, in PySCF, 16 runs (30 atoms): 453 to 914 s each on 32 vCPUs (AMD EPYC, Intel Xeon).", "search by a learned potential (OrbMol-v2) plus a model of solvation, 3 runs (11 to 16 atoms): 122 to 416 s each on 16 vCPUs (AMD EPYC).", "relaxation of the lowest candidates by B3LYP-D4 in C-PCM water, in PySCF, 5 runs (2 to 16 atoms): 12 to 183 s each on 4 vCPUs (AMD EPYC, Intel Xeon).", "vibrations by B3LYP-D4 in C-PCM water, in PySCF (16 atoms): 174 s on 16 vCPUs (Intel Xeon).", "vibrations by B3LYP-D4 in C-PCM water, in PySCF, 4 runs (2 to 14 atoms): 7 to 177 s each on 4 vCPUs (AMD EPYC).", "search by a learned potential (OrbMol-v2) plus a model of solvation, 2 runs (2 to 7 atoms): 11 to 22 s each on 4 vCPUs (AMD EPYC).", "def2-TZVPD single points in PySCF, in four functionals in SMD water, and in ωB97M-V also in C-PCM and a vacuum, 16 runs (30 atoms): 500 to 740 s each on 8 vCPUs (AMD EPYC, Intel Xeon).", "def2-TZVPD single points in PySCF, in four functionals in SMD water, and in ωB97M-V also in C-PCM and a vacuum, 5 runs (2 to 16 atoms): 11 to 206 s each on 4 vCPUs (AMD EPYC)."]}